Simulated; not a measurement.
{"formula": "RbH2PO3S", "space_group": "Cm", "property": "relaxed structure and formation energy", "method": {"name": "r²SCAN", "program": "dft", "known_error": "On oxides and halides in our tests, it missed measured formation enthalpies by 0.07 eV per atom and volumes by 1% on average. Its competing phases and elements may have used any of our builds. Put on one zero, their energies agreed within 0.13 meV per atom in nine of ten, but about one magnetic run in fifty ended in another state."}, "notes": ["A learned potential took the relaxation's first steps, and DFT finished it. No distortion of lower symmetry was looked for, except any that an order of spins or orbitals brings, so the crystal may be unstable against one.", "The hull is built from a list of measured and predicted phases of these elements, in the same method. Most of those were relaxed by a learned potential and then loosely by DFT, which in a few left the potential's cell as it was.", "The formation energy leaves out zero-point energy, which matters with so much hydrogen.", "A label such as O1 counts that element's sites, in the structure's order.", "Our list of phases has no other structure of this formula, so none was compared.", "The gap in r²SCAN is typically 20 to 30% too narrow, by our tests."], "structure": {"cell": {"a": 6.61, "b": 6.412, "c": 6.074, "beta": 107.26}, "sites": [["Rb", "2a", 0, 0, 0], ["H", "4b", 0.1705, 0.1957, 0.5783], ["P", "2a", 0.4985, 0, 0.502], ["O", "2a", 0.2661, 0, 0.4965], ["O", "4b", 0.1073, 0.3075, 0.656], ["S", "2a", 0.5489, 0, 0.1974]], "relaxed_in": "r²SCAN", "before_relaxation": {"source": "a calculated one from the Open Quantum Materials Database", "space_group": "Cm", "cell": {"a": 6.548, "b": 6.337, "c": 5.998, "beta": 107.48}, "sites": [["Rb", "2a", 0, 0, 0], ["H", "4b", 0.1792, 0.187, 0.5755], ["P", "2a", 0.5047, 0, 0.4998], ["O", "2a", 0.2667, 0, 0.4947], ["O", "4b", 0.1132, 0.3043, 0.6557], ["S", "2a", 0.5476, 0, 0.1874]]}}, "values": {"formation_energy_eV_per_atom": -1.631, "energy_above_hull_meV_per_atom": 0, "cohesive_energy_eV_per_atom": 4.17, "band_gap_eV": 5.2, "gap_is_direct": false, "least_direct_gap_eV": 5.25, "density_g_per_cm3": 2.68, "volume_Å3_per_atom": 15.37, "magnetic_order": "none", "dimensions_of_bonding": 3, "is_polar": true, "nearest_neighbours_Å": {"H–O": 1.01, "P–O": 1.53, "P–S": 1.97, "Rb–O": 3.01}, "neighbours": {"Rb": "5 O (1 at 3.01, 2 at 3.07 and 2 at 3.10 Å) and 4 S (2 at 3.40, 1 at 3.47 and 1 at 3.53 Å)", "H": "1 O at 1.01 Å, facing 1 O at 1.55 Å (O–H···O 170°)", "P": "3 O (1 at 1.53 and 2 at 1.59 Å) and 1 S at 1.97 Å", "O1": "1 P at 1.53 Å and 1 Rb at 3.01 Å", "O2": "1 H at 1.01 Å, 1 P at 1.59 Å and 2 Rb at 3.07 and 3.10 Å", "S": "1 P at 1.97 Å and 4 Rb (2 at 3.40, 1 at 3.47 and 1 at 3.53 Å)"}, "shortest_distances_of_other_pairs_Å": {"Rb–P": 3.77}, "lowest_mixture_of_other_formulas": [{"formula": "RbH2PO4", "space_group": "Fdd2", "share_of_atoms": 0.75, "formation_energy_eV_per_atom": -1.96, "structure_is_from": "the Materials Project"}, {"formula": "Rb2P2S6", "space_group": "Immm", "share_of_atoms": 0.156, "formation_energy_eV_per_atom": -0.817, "structure_is_from": "the Materials Project"}, {"formula": "H2S", "space_group": "Pbcm", "share_of_atoms": 0.094, "formation_energy_eV_per_atom": -0.171, "structure_is_from": "the Materials Project"}], "energy_above_that_mixture_meV_per_atom": -17}, "notes_on_the_results": {"notes": ["The formation energy is relative to bcc Rb, H₂ molecules, black P (measured enthalpies usually start from red P or else from white P, which lies higher), O₂ molecules and orthorhombic S₈.", "No moments survive from a start with parallel spins.", "The band gap is indirect, from a point near k = (0, 0.12, 0.5) to Γ. The least direct gap lies at Γ. Here k is in the reciprocal axes of the conventional cell."]}, "run_times": {"relaxation_and_ground_state": ["The learned potential PET-MAD, first guess at the structure, which DFT may not use (8 atoms): 14 s on 4 vCPUs (AMD EPYC).", "r²SCAN single point, 2 runs (8 atoms): 10 s (320 k-points) and 13 s (75 k-points, spin-polarised) on 4 vCPUs (Intel Xeon).", "r²SCAN relaxation (8 atoms, 75 k-points, 5 steps): 12 s on 4 vCPUs (Intel Xeon).", "r²SCAN single point with band energies, 2 runs (8 atoms, 75 k-points): 11 s (bands at 15 k-points) and 13 s (bands at 169 k-points) on 4 vCPUs (Intel Xeon).", "Together these used 4.9 vCPU-minutes."]}}